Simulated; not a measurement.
{"formula": "K2LaAtO6", "space_group": "Fm-3m", "property": "relaxed structure and formation energy", "method": {"name": "r²SCAN", "program": "our DFT code", "known_error": "On oxides and halides in our tests, it missed measured formation enthalpies by 0.07 eV per atom and volumes by 1% on average."}, "notes": ["A learned potential took the relaxation's first steps, and DFT finished it. No distortion of lower symmetry was looked for, except any that an order of spins or orbitals brings, so the crystal may be unstable against one.", "The values with spin–orbit coupling rest on a further run, with no atom moved. All the others leave it out. In our tests on six compounds, our DFT code and VASP differed by 0.01 eV per atom on average in the coupling's effect on the formation energy.", "The hull is built from a list of measured and predicted phases of these elements, in the same method. Most of those were relaxed by a learned potential and then loosely by DFT, which in a few left the potential's cell as it was.", "Our list of phases has no other structure of this formula, so none was compared.", "Nearly all the compounds of At from which the hull is built are copies of like elements' compounds, so a missing competing phase is likelier than usual.", "Spin–orbit coupling, left out unless a result names it, is strong in At. In our r²SCAN tests it raised four astatides' formation energies by 0.2 eV per At atom, lowered KAtF₄'s by as much, and narrowed the astatides' gaps by up to 0.9 eV.", "Astatine has no stable isotope, so this crystal is radioactive.", "The gap in r²SCAN is typically 20 to 30% too narrow, by our tests."], "values": {"formation_energy_eV_per_atom": -1.723, "energy_above_hull_meV_per_atom": 0, "band_gap_eV": 1.38, "gap_is_direct": false, "least_direct_gap_eV": 1.4, "density_g_per_cm3": 5.29, "volume_Å3_per_atom": 16.41, "magnetic_order": "none", "formation_energy_with_spin_orbit_eV_per_atom": -1.646, "band_gap_with_spin_orbit_eV": 1.42, "least_direct_gap_with_spin_orbit_eV": 1.45, "dimensions_of_bonding": 3, "is_polar": false, "nearest_neighbours_Å": {"At–O": 1.99, "La–O": 2.35, "K–O": 3.08}, "neighbours": {"K": "12 O at 3.08 Å [KO₁₂ cuboctahedron]", "La": "6 O at 2.35 Å [LaO₆ octahedron]", "At": "6 O at 1.99 Å", "O": "1 At at 1.99 Å, 1 La at 2.35 Å and 4 K at 3.08 Å"}, "shortest_distances_of_other_pairs_Å": {"K–La": 3.76}, "lowest_mixture_of_other_formulas": [{"formula": "KAtO3", "space_group": "P1", "share_of_atoms": 0.4, "formation_energy_eV_per_atom": -0.98, "structure_is_by_analogy": true}, {"formula": "La2O2(O2)", "space_group": "C2/m", "share_of_atoms": 0.3, "formation_energy_eV_per_atom": -3.141, "structure_is_by_analogy": true}, {"formula": "K5AtO6", "space_group": "C2/m", "share_of_atoms": 0.24, "formation_energy_eV_per_atom": -1.284, "structure_is_by_analogy": true}, {"formula": "KO2", "space_group": "P2_1/c", "share_of_atoms": 0.06, "formation_energy_eV_per_atom": -0.941, "structure_is_from": "the Materials Project"}], "energy_above_that_mixture_meV_per_atom": -24}, "structure": {"cell": {"a": 8.691}, "sites": [["K", "8c", 0.25, 0.25, 0.25], ["La", "4a", 0, 0, 0], ["At", "4b", 0.5, 0.5, 0.5], ["O", "24e", 0.2708, 0, 0]], "relaxed_in": "r²SCAN", "before_relaxation": {"source": "a guess, made by putting other elements into another crystal's structure, with its cell estimated from like compounds, by learned potentials and a fit to DFT's volumes", "space_group": "Fm-3m", "cell": {"a": 8.719}, "sites": [["K", "8c", 0.25, 0.25, 0.25], ["La", "4a", 0, 0, 0], ["At", "4b", 0.5, 0.5, 0.5], ["O", "24e", 0.2688, 0, 0]]}}, "notes_on_the_results": {"notes": ["Through its 6 O, La shares corners with 6 At. Through its 6 O, At shares corners with 6 La. That count leaves out K.", "The formation energy is relative to bcc K, double hcp La, solid At₂ (a calculated form, as the solid has never been made) and O₂ molecules.", "The relaxed crystal is itself among the listed phases, one built by analogy with a form of K₂LaIO₆.", "No moments survive from a start with parallel spins.", "The band gap is indirect, from Γ to X. The least direct gap lies at X."]}, "run_times": {"relaxation_and_ground_state": ["The learned potential PET-MAD, first guess at the structure, which DFT may not use (10 atoms): 17 s on 4 vCPUs (AMD EPYC).", "Our DFT code, r²SCAN single point, 3 runs (10 atoms): from 7 s (6×6×6 k-mesh) to 9 s (4×4×4 k-mesh) on 4 vCPUs (Intel Xeon), summing to 24 s.", "Our DFT code, r²SCAN relaxation (10 atoms, 4×4×4 k-mesh, 5 steps): 17 s on 4 vCPUs (Intel Xeon).", "Our DFT code, r²SCAN single point with band energies, 2 runs (10 atoms, 4×4×4 k-mesh): 12 s (bands at 32 k-points) and 13 s (bands at 12 k-points) on 4 vCPUs (Intel Xeon).", "Our DFT code, r²SCAN+SOC single point with band energies (10 atoms, 4×4×4 k-mesh, bands at 8 k-points): 50 s on 4 vCPUs (Intel Xeon).", "Together these used 8.9 vCPU-minutes."]}}